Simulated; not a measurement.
{"formula": "BiAl2Te4", "space_group": "I4/m", "property": "relaxed structure and formation energy", "method": {"name": "r²SCAN+rVV10", "program": "our DFT code"}, "notes": ["A learned potential took the relaxation's first steps, and DFT finished it. No distortion of lower symmetry was looked for, except any that an order of spins or orbitals brings, so the crystal may be unstable against one.", "The values with spin–orbit coupling rest on a further run, with no atom moved and the spins started along c. All the others leave it out. In our tests on six compounds, our DFT code and VASP differed by 0.01 eV per atom on average in the coupling's effect on the formation energy.", "The hull is built from a list of measured and predicted phases of these elements, in the same method. Most of those were relaxed by a learned potential and then loosely by DFT, which in a few left the potential's cell as it was.", "Without spin–orbit coupling, which lowers free atoms of Tl, Pb, Bi and Po, the cohesive energy is too high.", "The formation energy is relative to rhombohedral Bi, fcc Al and trigonal Te.", "Its gap is called direct or indirect in the zone of the magnetic cell, which is twice as large as the crystal's primitive cell and folds its bands.", "Its two gaps alone don't show whether spin–orbit coupling has inverted the bands.", "Without spin–orbit coupling, the gap in r²SCAN+rVV10 of a compound of Pb, Bi or Po can be far wider than the real one, as it is in PbTe and Bi₂Te₃.", "With spin–orbit coupling a gap in r²SCAN+rVV10 is usually too narrow, unless the bands are inverted, so it needn't be nearer the real one than the gap without.", "r²SCAN+rVV10 can choose the wrong magnetic order, or give one to a crystal that really has none."], "caution": "Some of these results are doubtful; see the notes after them.", "structure": {"cell": {"a": 8.258, "c": 6.788}, "sites": [["Bi", "2a", 0, 0, 0], ["Al", "4d", 0, 0.5, 0.25], ["Te", "8h", 0.1828, 0.3371, 0]], "relaxed_in": "r²SCAN+rVV10", "before_relaxation": {"source": "a calculated one from the Alexandria database", "space_group": "I4/m", "cell": {"a": 8.445, "c": 6.853}, "sites": [["Bi", "2a", 0, 0, 0], ["Al", "4d", 0, 0.5, 0.25], ["Te", "8h", 0.1754, 0.3335, 0]]}}, "values": {"formation_energy_eV_per_atom": -0.382, "energy_above_hull_meV_per_atom": 85, "cohesive_energy_eV_per_atom": 3.25, "band_gap_eV": 0.87, "gap_is_direct": false, "least_direct_gap_eV": 1.0, "density_g_per_cm3": 5.55, "volume_Å3_per_atom": 33.07, "magnetic_order": "antiferromagnetic", "kind_of_order_is_decided_in_this_method": true, "net_moment_μB_per_formula_unit": 0.0, "formation_energy_with_spin_orbit_eV_per_atom": -0.363, "band_gap_with_spin_orbit_eV": 0.51, "dimensions_of_bonding": 3, "is_polar": false, "nearest_neighbours_Å": {"Al–Te": 2.64, "Bi–Te": 3.17}, "neighbours": {"Bi": "4 Te at 3.17 Å [BiTe₄ square]", "Al": "4 Te at 2.64 Å [AlTe₄ tetrahedron, angles 100 to 114°]", "Te": "2 Al at 2.64 Å (80° apart) and 1 Bi at 3.17 Å"}, "shortest_distances_of_other_pairs_Å": {"Al–Al": 3.39}, "lowest_mixture_of_other_formulas": [{"formula": "Al2Te3", "space_group": "P2_1/c", "share_of_atoms": 0.714, "formation_energy_eV_per_atom": -0.526, "structure_is_from": "the Materials Project"}, {"formula": "Bi4Te3", "space_group": "R-3m", "share_of_atoms": 0.167, "formation_energy_eV_per_atom": -0.202, "structure_is_from": "the Materials Project"}, {"formula": "Bi2Te3", "space_group": "R-3m", "share_of_atoms": 0.119, "formation_energy_eV_per_atom": -0.268, "structure_is_from": "the Materials Project"}], "energy_above_that_mixture_meV_per_atom": 59}, "notes_on_the_results": {"notes": ["Through its 4 Te, Bi shares corners with 8 Al. Through its 4 Te, Al shares edges with 2 Al, and corners with 4 Bi.", "The crystal lies 85 meV per atom above another structure of this formula, one built by analogy with a form of BiAl₂Se₄, in space group P4/nnc. That structure has a formation energy of −0.467 eV per atom and 33.5 Å³ per atom, and is listed with 28 atoms in its primitive cell. On its own mesh of k-points, that structure's gap is 1.9 eV in r²SCAN+rVV10.", "A non-collinear magnetic order, of which none was calculated, is likely to be lower."], "on_the_method": {"known_error": "On compounds with a large volume per atom in our tests, it missed measured formation enthalpies by 0.06 eV per atom and volumes by 1.7% on average. Its competing phases and elements may have used any of our builds. Put on one zero, their energies agreed within 0.13 meV per atom in nine of ten, but about one magnetic run in fifty ended in another state."}}, "run_times": {"relaxation_and_ground_state": ["The learned potential PET-MAD, first guess at the structure, which DFT may not use (7 atoms): 8 s on 4 vCPUs (AMD EPYC).", "Our DFT code, r²SCAN+rVV10 single point, 6 runs: from 6 s (7 atoms, 45 k-points, light settings) to 21 s (7 atoms, 192 k-points, spin-polarised) on 4 vCPUs (Intel Xeon), summing to 79 s.", "Our DFT code, r²SCAN+rVV10 single point, 4 runs (spin-polarised): from 7 s (14 atoms, 32 k-points, light settings) to 24 s (14 atoms, 108 k-points) on 16 vCPUs (Intel Xeon), summing to 45 s.", "Our DFT code, r²SCAN+rVV10 relaxation (7 atoms, 96 k-points, spin-polarised, 6 steps): 13 s on 16 vCPUs (Intel Xeon).", "Our DFT code, r²SCAN+rVV10 single point with band energies, 5 runs (14 atoms, spin-polarised): from 13 s (32 k-points, bands at 14 k-points) to 71 s (108 k-points, bands at 133 k-points) on 16 vCPUs (Intel Xeon), summing to 3.7 min.", "Our DFT code, r²SCAN+rVV10+SOC single point with band energies, 2 runs (14 atoms, 32 k-points): 72 s (with a search for the band edges over many further k-points) and 97 s (bands at 14 k-points) on 16 vCPUs (Intel Xeon).", "Together these used 2.1 vCPU-hours."]}}